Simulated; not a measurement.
{"formula": "BaCu(SeO4)2", "space_group": "P-1", "property": "orbital make-up of the electronic states", "method": {"name": "r²SCAN+U (U = 3 eV on Cu), with Löwdin's projections of the states", "program": "our DFT code", "known_error": "In our tests on eleven compounds of Cr to Ni, VASP's U, which acts on other orbitals than our DFT code's, gave the d states 1 to 9 points more of the valence edge, in one made the lowest empty state another band's, and moved the d states' centre up by up to 0.4 eV and the anion's p down by up to 0.6 in the five where those were compared, while another choice of orbitals often changes a share by 10 to 60% of itself."}, "notes": ["Our DFT code projects the states on free atoms' orbitals, made orthogonal by Löwdin's method, and our own script averages over energy, so counts and shares are approximate.", "A shell's centre is the mean energy of the middle 80% of its filled states, over all its element's atoms, and its marks are the means around their 10% and 90% points. Its count includes its share of the bonds, so a formally empty shell has one too.", "What a shell has below the lowest energy that is counted, as in the 2s bands of N, O and F, is left out, so its count can be short.", "Energies are from the valence-band top, and states are counted down to −12 eV, or −17 for Ba 5p. A shell may have gaps between its marks, so its centre is a mean and needn't be a level. Weight in a distant band can pull a mark far out, and the centre too.", "The U lowers the filled states of the shell that it acts on and raises the empty ones, so these figures depend on its size.", "The shares of the highest filled and the lowest empty state are means over any states that are degenerate with them. Those within 0.3 eV can differ, since a flatter band nearby can outweigh that state.", "The rest of the states lies in shells that aren't named, such as most elements' outer s, or in no orbital, as between the atoms. Most metals' empty p shells aren't projected on, so their neighbours' counts and shares take in part of that weight.", "The empty d shell of Ba is projected on for the shares, and not for the counts.", "The d shell of Ba is wide enough to take in part of the neighbours' states, so its weight in the filled states can be too high.", "These states are calculated without spin–orbit coupling, which would split Ba 5p and Se 4p.", "The remaining notes are on the crystal's structure and ground state.", "In our tests on ten oxides and oxychlorides of divalent Cu, the gap in r²SCAN with a U missed measured ones by 0.4 eV on average, and was from 1.0 too narrow to 0.4 too wide.", "r²SCAN+U can choose the wrong magnetic order, or give one to a crystal that really has none.", "With a U, an order of the d orbitals can distort a crystal far more than it really does."], "caution": "The crystal's structure or ground state is in some doubt; see the notes after the results.", "values": {"filled_shells": {"Ba 5p": {"electrons_per_atom": 6.0, "centre_eV": -10.64, "lower_mark_eV": -10.7, "upper_mark_eV": -9.9}, "Cu 3d": {"electrons_per_atom": 9.1, "centre_eV": -3.07, "lower_mark_eV": -5.2, "upper_mark_eV": -1.0}, "Se 4p": {"electrons_per_atom": 1.4, "centre_eV": -5.62, "lower_mark_eV": -6.6, "upper_mark_eV": -3.3}, "O 2p": {"electrons_per_atom": 4.9, "centre_eV": -2.56, "lower_mark_eV": -6.4, "upper_mark_eV": -0.7}}, "shares_within_0.3_eV_of_the_valence_band_top_percent": {"O 2p": 62, "Cu 3d": 34, "Ba 5d": 1, "the rest": 3}, "shares_within_0.3_eV_of_the_conduction_band_bottom_percent": {"Cu 3d": 71, "O 2p": 21, "Se 4p": 1, "Ba 5d": 1, "the rest": 6}, "shares_of_the_highest_filled_state_percent": {"O 2p": 62, "Cu 3d": 35, "the rest": 3}, "shares_of_the_lowest_empty_state_percent": {"Cu 3d": 73, "O 2p": 18, "Se 4p": 2, "Ba 5d": 1, "the rest": 7}, "other_spins_edge_below_the_valence_band_top_eV": 0.25, "other_spins_edge_above_the_conduction_band_bottom_eV": 1.43, "top_and_bottom_have_opposite_spins": false}, "structure": {"cell": {"a": 4.937, "b": 5.008, "c": 8.048, "alpha": 88.13, "beta": 72.35, "gamma": 61.76}, "sites": [["Ba", "1a", 0, 0, 0], ["Cu", "1g", 0, 0.5, 0.5], ["Se", "2i", 0.4988, 0.7442, 0.277], ["O", "2i", 0.1421, 0.7522, 0.3376], ["O", "2i", 0.2258, 0.5429, 0.656], ["O", "2i", 0.3658, 0.3285, 0.9401], ["O", "2i", 0.4645, 0.0757, 0.3245]], "relaxed_in": "r²SCAN+U (U = 3 eV on Cu)", "starting_structure": "a calculated one from the Alexandria database"}, "ground_state": {"method": "r²SCAN+U", "program": "our DFT code", "energy_above_hull_meV_per_atom": 37, "magnetic_order": "ferromagnetic", "kind_of_order_is_decided_in_this_method": false}, "notes_on_the_results": {"notes": ["The highest energy at which Ba 5p holds most of the states is −10.56 eV, and the next band begins 0.25 eV above that.", "The remaining notes are on the crystal's structure and ground state.", "The crystal's relaxation began in space group R-3 with 12 atoms in the primitive cell, and didn't keep that symmetry.", "The magnetic order is undecided, since the lowest states are too close to rank with confidence.", "The gap depends on the order: in r²SCAN+U and on the same k-points, another state, with opposed spins and no net moment, has a gap that is 0.12 eV wider.", "The electrons with a U may settle in several states, and this is the lowest that a search found in this cell."]}, "run_times": {"this_property": ["Our DFT code, r²SCAN+U single point with density of states, 2 runs (12 atoms, 144 k-points, 1,456-point k-mesh for the density of states, spin-polarised): 84 to 90 s each on 16 vCPUs (AMD EPYC).", "Of these, the runs added for the analysis of the shells (methods run: r²SCAN+U) used 24 vCPU-minutes.", "Of these, the runs added for the analysis of the band edges (methods run: r²SCAN+U) used 22 vCPU-minutes.", "A calculation may also rest on runs that weren't added for it."]}}